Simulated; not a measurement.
{"formula": "Fr2CrS2", "space_group": "Ibam", "property": "refractive index and optical absorption", "method": {"name": "r²SCAN+rVV10 by independent particles, moved to HSE06's gap, without excitons, local fields, phonons or spin–orbit coupling", "program": "dft", "known_error": "We have no test on magnets, and in our tests on 54 other crystals with direct gaps over 1.2 eV, it missed the refractive index measured below the gap by 3% on average."}, "notes": ["HSE06 can open a false gap in a magnetic chalcogenide, pnictide or intermetallic compound of V, Cr, Fe, Co or Ni that is really a metal, or make a real gap far too wide: in one of our tests three times the measured one.", "The onsets share the error of HSE06's gap. In our tests on 44 magnetic insulators of 3d metals, HSE06 missed the measured gap, mostly an edge of absorption, by 0.7 eV on average, and was usually too wide.", "Coordinates of k are in the reciprocal axes of the conventional cell.", "The remaining notes are on the crystal's structure and ground state.", "Nearly all the compounds of Fr from which the hull is built are copies of like elements' compounds, so a missing competing phase is likelier than usual.", "Without a U, the gap in r²SCAN+rVV10 of a compound with moments on an open d shell can be several times too narrow.", "r²SCAN+rVV10 can choose the wrong magnetic order, or give one to a crystal that really has none."], "caution": "Some of these results are doubtful; see the notes after them.", "structure": {"cell": {"a": 7.196, "b": 14.343, "c": 6.464}, "sites": [["Fr", "8j", 0.1586, 0.3505, 0], ["Cr", "4a", 0, 0, 0.25], ["S", "8j", 0.144, 0.1009, 0]], "relaxed_in": "r²SCAN+rVV10", "starting_structure": "a guess, made by putting other elements into another crystal's structure, with its cell estimated from like compounds, by learned potentials and a fit to DFT's volumes"}, "values": {"refractive_index_at_long_wavelengths": 2.06, "electronic_permittivity": 4.23, "refractive_index_at_589_nm": 2.19, "refractive_index_at_589_nm_by_polarisation": {"along a": 2.12, "along b": 2.2, "along c": 2.24}, "birefringence_at_long_wavelengths": 0.112, "birefringence_at_589_nm": 0.128, "abbe_number": null, "onset_of_direct_absorption_at_1_per_μm_eV": 2.36, "onset_above_band_gap_eV": 0.11, "onset_of_direct_absorption_at_10_per_μm_eV": 4.17, "direct_absorption_at_589_nm_per_μm": 0, "efficiency_of_an_ideal_solar_cell_0.5_μm_thick_by_direct_absorption_percent": 13.1}, "ground_state": {"method": "r²SCAN+rVV10", "program": "dft", "energy_above_hull_meV_per_atom": 6, "magnetic_order": "antiferromagnetic"}, "notes_on_the_results": {"notes": ["Every transition is moved up by 1.48 eV, which makes the least direct gap 2.35 eV, as in HSE06. The band gap in HSE06 is 2.25 eV, and without phonons nothing is absorbed between the two.", "The transition across r²SCAN+rVV10's least direct gap, at a point near k = (0.01, 0.99, 0.27), is forbidden or nearly so: its Kane energy 2|p|²/m is under 0.01 eV. No transition at that point up to 3.0 eV higher has a mean Kane energy of 1 eV.", "The polarisations' onsets lie close together: their spread, from where one reaches 1 per μm to where all do, is 0.08 eV.", "Up to 9 eV, the mean ε₂, smoothed by 0.1 eV, has peaks of 0.78 at 2.5 eV, 4.5 at 4.8 eV and 4.2 at 7.7 eV.", "The mean index doesn't rise from 656 nm to 486, where it is 2.15 and 2.08, so it has no Abbe number.", "Sunlight (AM1.5G) offers 9.7 mA/cm² above the band gap of 2.25 eV, of which a film 500 nm thick on a mirror, with no reflection at its front, absorbs 7.3 by direct transitions. With only the radiative loss of a perfect absorber with that gap, a film's efficiency would be 13.1%. That is as uncertain as the absorption near the edge.", "The shift exceeds the gap that it corrects, so the strength of the absorption near the edge is uncertain. Where that absorption is strong, the index is uncertain too, even at long wavelengths. In a magnet one shift for all transitions is crude, and those within an ion's own shell, which colour many such crystals, are missing."]}, "run_times": {"this_property": ["HSE06 single point with band energies (10 atoms, 32 k-points, bands at 9 k-points, spin-polarised): 47 s on 32 vCPUs (Intel Xeon).", "r²SCAN+rVV10 single point with independent-particle optics, 2 runs (10 atoms, 128 k-points, spin-polarised): 1.8 min (1 k-point for the optics, 27 empty bands) and 9.8 min (68 empty bands, k·p interpolation between the k-points) on 16 vCPUs (Intel Xeon).", "Together these used 3.5 vCPU-hours."]}}